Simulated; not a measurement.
{"formula": "UTiO5", "space_group": "C2/c", "property": "refractive index and optical absorption", "method": {"name": "r²SCAN with spin–orbit coupling, by independent particles, with the shift that would give HSE06's gap without the coupling, and without excitons, local fields or phonons", "program": "dft", "known_error": "In our tests it missed 15 measured gaps of compounds of Tl, Pb or Bi by 0.4 eV on average, mostly too low, and eight refractive indices were 4% too high."}, "notes": ["Each transition is smeared by 0.1 eV, which limits how well an onset is placed.", "The remaining notes are on the crystal's structure and ground state.", "Where empty 5f levels set the gap, that in r²SCAN can be far narrower than a hybrid functional's, and we haven't tested it against measurement.", "With spin–orbit coupling a gap in r²SCAN is usually too narrow, so it needn't be nearer the real one than the gap without."], "caution": "Some of these results are doubtful; see the notes after them.", "values": {"refractive_index_at_long_wavelengths": 2.32, "electronic_permittivity": 5.37, "refractive_index_at_589_nm": 2.44, "refractive_index_at_589_nm_by_polarisation": {"perpendicular to the bc plane": 2.36, "along b": 2.45, "along c": 2.51}, "birefringence_at_long_wavelengths": 0.083, "birefringence_at_589_nm": 0.149, "abbe_number": 14, "onset_of_direct_absorption_at_1_per_μm_eV": 3.27, "onset_above_band_gap_eV": 0.14, "onset_of_direct_absorption_at_10_per_μm_eV": 3.46, "direct_absorption_at_589_nm_per_μm": 0, "efficiency_of_an_ideal_solar_cell_0.5_μm_thick_by_direct_absorption_percent": 2.5}, "structure": {"cell": {"a": 8.607, "b": 6.317, "c": 7.375, "beta": 114.97}, "sites": [["U", "4e", 0, 0.4532, 0.25], ["Ti", "4a", 0, 0, 0], ["O", "4e", 0, 0.077, 0.25], ["O", "8f", 0.013, 0.2992, 0.9667], ["O", "8f", 0.2408, 0.4636, 0.3666]], "relaxed_in": "r²SCAN", "starting_structure": "a guess, made by putting other elements into another crystal's structure, and relaxing or resizing it with learned potentials"}, "ground_state": {"method": "r²SCAN", "program": "dft", "energy_above_hull_meV_per_atom": 0, "magnetic_order": "none"}, "notes_on_the_results": {"notes": ["Every transition is moved up by 1.37 eV, which without the coupling would make the least direct gap 3.54 eV, as in HSE06. The coupling narrows r²SCAN's least direct gap by 0.39 eV, to 1.78 eV, which the shift makes 3.15 eV. It narrows r²SCAN's band gap by 0.40 eV, and the same change turns the 3.53 eV in HSE06 into 3.13 eV.", "The polarisations' onsets lie close together: their spread, from where one reaches 1 per μm to where all do, is 0.08 eV.", "Up to 10 eV, the mean ε₂, smoothed by 0.1 eV, has a peak of 6.9 at 5.6 eV.", "Sunlight (AM1.5G) offers 1.3 mA/cm² above the band gap of 3.13 eV, of which a film 500 nm thick on a mirror, with no reflection at its front, absorbs 1.0. With only the radiative loss of a perfect absorber with that gap, a film's efficiency would be 2.5%.", "Without the coupling, by the same functional and shift, absorption would reach 1 per μm at 3.58 eV, which is 0.05 eV above its band gap of 3.53 eV; the spread between polarisations would be 0.22 eV; the index at 589 nm would be 2.43; the Abbe number would be 14.8; a film's efficiency would be 1.0%.", "With an empty 5f shell, the real absorption can begin far under HSE06's gap. UO₃'s begins about 1 eV under it (Wei et al., Chem. Sci. 16, 6744, 2025), and uranyl salts absorb from 2.5 eV (Skrodzki et al., Sci. Rep. 8, 11629, 2018), though our HSE06 gives UO₂F₂ a gap of 5.0 eV. r²SCAN misplaces the f levels of uranium, so the transitions from or to them are unreliable."]}, "run_times": {"this_property": ["r²SCAN single point (14 atoms, 63 k-points): 16 s on 4 vCPUs (Intel Xeon).", "HSE06 single point with band energies (14 atoms, 63 k-points, bands at 8 k-points): 2.2 min on 16 vCPUs (Intel Xeon).", "r²SCAN+SOC single point with band energies (14 atoms, 63 k-points, with a search for the band edges over many further k-points): 15 s on 16 vCPUs (Intel Xeon).", "r²SCAN+SOC single point with independent-particle optics (14 atoms, 98 k-points, 2,646-point k-mesh for the optics, 150 empty bands): 41 min on 32 vCPUs (Intel Xeon).", "r²SCAN single point with independent-particle optics (14 atoms, 98 k-points, 2,646-point k-mesh for the optics, 131 bands): 85 s on 16 vCPUs (Intel Xeon).", "r²SCAN single point with independent-particle optics (14 atoms, 120 k-points, 60-point k-mesh for the optics, 131 bands, k·p interpolation between the k-points): 94 s on 4 vCPUs (Intel Xeon).", "Together these used 23 vCPU-hours."]}}